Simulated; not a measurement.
{"film": "amorphous In–Ga–Zn oxide (In:Ga:Zn = 2:1:1)", "defect": "one H in an oxygen vacancy", "method": "Plane-wave PAW DFT in VASP 6.6.1, with the potentials In_d, Ga_d_GW, Zn, O and H, at 450 eV, in a periodic amorphous cell of about 72 metal atoms, made self-consistent at the one k-point (¼, ¼, ¼). Each run begins with a rough one in PBEsol, which in a charged cell gives a BRMIX warning, as it starts from neutral atoms. Every run is a single point at a structure that r²SCAN relaxed in our DFT code, in a cell that a learned potential had quenched. A defect's structure is a minimum from a search about one site. It needn't be the lowest there, nor its charge the stable one. The cell has one defect for about 100 O, and a uniform background cancels any charge. Its O are matched to the perfect film's by the least movement, which also names any vacant site, and a distance from the defect is from the nearest of that site and its H. r²SCAN and LAK are meta-GGAs, and HSE06 is a screened hybrid. A quadrupole coupling, as NMR sees it, is C_Q = eQV_zz/h, where V_zz is the largest principal value in size of the electric field gradient at the nucleus, with the atoms at rest and no spin. η is that tensor's asymmetry, from 0 to 1, and near 1 the sign of C_Q means little. Q is 2.85783 for ²H, −25.58 for ¹⁷O, 772 for ¹¹⁵In, 107 for ⁷¹Ga and 122 for ⁶⁷Zn, in mb (Pyykkö, Mol. Phys. 116, 1328, 2018), the last good to 8%. The cores are frozen, so their polarisation is left out. The atoms described are any H, any hydroxyl's O, the nearest metal to any H on metal and, where electrons are trapped, the nearby metal or pair of metals whose spheres gain most s electrons in r²SCAN. Beside an H, those must also match the metals that hold the electrons in our DFT code. If that leaves no O or no metal, the most changed one is added, which is that within 4 Å whose 1s level the defect moves most, up or down. In, Ga and Zn count as bonded to O within 2.65, 2.35 and 2.5 Å, and to H within 2.45, 2.2 and 2.25, and H to O within 1.3.", "film's_making": "The film is modelled by 8 cubic, periodic and stoichiometric cells of 171 atoms, with no surface and no hydrogen of their own. A learned potential cooled each from a melt, at 10 K/ps from 1,900 to 700 K, at no pressure. r²SCAN relaxed the cells to zero pressure, though a cube keeps a shear stress of about 1 GPa, and aged them: it put a vacancy (neutral, and +2) or a proton at each O, or a hydride beside each metal atom, relaxed, undid that and relaxed again, and kept any form that was over 0.04 eV lower with no O–O or metal–metal bond. A wider search can still find lower ones. A sputtered or ALD film isn't made so, and its structure may differ.", "known_errors": "Against PySCF's r²SCAN with all electrons in 11 small molecules, the gradients at In, Ga and Zn were on average 10 to 12% too small with the usual potentials, and 2 to 4% with semicore ones, which free the next s and p shells. With either they were about 4% too small at O, and 3% too large at H. In four cells of amorphous InGaZnO₄, semicore potentials raised In's by 10%, Ga's by 9% and Zn's by 4%. No value here is corrected for that. In five defects' cells with the usual potentials, a cutoff of 600 eV or four k-points moved an element's in r²SCAN by under 1% on average. No larger cell was tried, and no second code has repeated a film.", "lab_check": "Against seven measured couplings of Zn, Ga and O in crystalline oxides and hydroxides, r²SCAN's median miss was 20%, which misses our bar of 15%, LAK's 20% and HSE06's 18%. r²SCAN's were 20 to 26% too small at three Ga, 43% at the one Zn, and up to 17% too large at three O. With semicore potentials, which we tried afterwards, its median miss was 18%. We found none at In or H, or in a film.", "series": "Quadrupole couplings: single H atoms in oxygen vacancies in amorphous In–Ga–Zn oxide (In:Ga:Zn = 2:1:1)", "cell": {"name": "cell 1, site 106", "atoms_with_no_defect": "In36 Ga18 Zn18 O99", "side_Å": 13.07, "film's_density_g/cm³": 6.1}, "charge": "−1", "hydrogen_is": "H on metal", "metals_about_the_vacant_site_in_the_perfect_film": "In4", "atoms_within_4_Å_of_the_defect_or_described_below,_by_their_numbers_in_this_cell,_xyz_in_Å": "the vacant site: 0.44 -0.21 -0.24; H 170: 0.00 0.00 0.00; In 29: 0.72 1.69 -0.12; In 5: -1.82 -0.94 -0.06; In 7: 1.78 -0.71 -2.49; O 93: 2.60 -1.86 -0.99; O 157: 2.20 1.30 -1.85; O 111: -1.06 -2.38 -1.41; In 23: 1.95 -2.25 1.19; O 97: -0.26 2.49 1.57; O 102: -2.31 0.25 -1.91; O 83: -0.46 2.56 -1.56; O 151: -1.53 -2.34 1.66; O 104: -0.06 -0.56 -3.48; O 110: -3.19 0.42 0.74; In 30: -0.93 1.32 -3.11; O 130: 2.51 2.56 0.51; Zn 65: -1.04 -1.42 3.29; O 115: 0.79 -1.01 3.59; Ga 46: -1.18 1.98 3.06; Zn 56: -1.62 -1.80 -3.22; Ga 39: 3.79 1.92 -0.77", "about_this_form": ["A wider search in r²SCAN has since found a lower form at this site and charge.", "In r²SCAN this form's highest filled level lies over the conduction edge or within 0.3 eV of it, so in a larger cell the band may take its electrons.", "Its H is bonded as at charge +1, and metals nearby trap the two further electrons. Except in Ga-rich films with no In, such forms nearly always lie over their site's form at +1 in HSE06, even with the Fermi level at the conduction edge."], "nuclei": [{"nucleus": "²H of atom 170", "is": "an H on metal", "neighbours_(and_how_many_O_each_metal_has)": "In at 1.84 Å (4 O), In at 2.05 Å (5 O); nearest O at 2.96 and 2.96 Å", "C_Q_MHz": {"r²SCAN": 0.057, "LAK": 0.059, "HSE06": 0.059}, "η": {"r²SCAN": 0.14, "LAK": 0.13, "HSE06": 0.14}}, {"nucleus": "¹⁷O of atom 93", "is": "the most changed O within 4 Å", "neighbours_(and_how_many_O_each_metal_has)": "Ga at 2.00 Å (5 O), In at 2.06 Å (4 O), In at 2.27 Å (5 O), In at 2.31 Å (3 O)", "from_the_defect_Å": 2.82, "in_the_perfect_film": "Ga at 1.96 Å (5 O), In at 2.03 Å (5 O), In at 2.18 Å (5 O), In at 2.35 Å (6 O)", "moved_from_there_Å": 0.22, "in_the_perfect_film_in_r²SCAN": {"C_Q_MHz": 3.66, "η": 0.41}, "C_Q_MHz": {"r²SCAN": -3.49, "LAK": -3.4, "HSE06": -3.76}, "η": {"r²SCAN": 0.71, "LAK": 0.71, "HSE06": 0.77}}, {"nucleus": "¹¹⁵In of atom 29", "is": "the nearest metal to an H on metal", "neighbours": "O at 2.06, 2.08, 2.11 and 2.32 Å; H at 1.85 Å; nearest metal Ga at 3.14 Å", "from_the_defect_Å": 1.84, "in_the_perfect_film": "O at 2.06, 2.07, 2.10, 2.10 and 2.31 Å; nearest metal Ga at 3.11 Å", "moved_from_there_Å": 0.2, "in_the_perfect_film_in_r²SCAN": {"C_Q_MHz": -161, "η": 0.3}, "C_Q_MHz": {"r²SCAN": -155, "LAK": -154, "HSE06": -165}, "η": {"r²SCAN": 0.55, "LAK": 0.54, "HSE06": 0.55}}, {"nucleus": "¹¹⁵In of atom 23", "is": "a metal with a share of the trapped electrons", "neighbours": "O at 2.14, 2.28 and 2.31 Å; nearest metal In at 3.00 Å", "from_the_defect_Å": 2.92, "in_the_perfect_film": "O at 2.07, 2.15, 2.19, 2.23, 2.35 and 2.51 Å; nearest metal In at 3.12 Å", "moved_from_there_Å": 0.79, "s_electrons_gained_in_r²SCAN": 0.32, "in_the_perfect_film_in_r²SCAN": {"C_Q_MHz": 224, "η": 0.93}, "C_Q_MHz": {"r²SCAN": -287, "LAK": -287, "HSE06": -302}, "η": {"r²SCAN": 0.83, "LAK": 0.82, "HSE06": 0.81}}], "other_atoms_within_4_Å": {"columns": "the atom (and its neighbours), its distance from the defect in Å, C_Q in MHz in the perfect film in r²SCAN, the same here in r²SCAN, LAK and HSE06, and η here in r²SCAN", "rows": ["In 5 (5 O and 1 H, was 6 O) 2.05 -175 -259 -258 -277 0.84", "In 7 (4 O, was 5 O) 2.67 -232 -255 -253 -274 0.33", "O 157 (In3Ga) 2.83 2.78 2.48 2.36 2.58 0.73", "O 111 (InGaZn) 2.89 2.20 2.45 2.25 2.57 0.45", "O 97 (In2Ga) 2.96 6.00 5.86 5.45 6.09 0.51", "O 102 (In3) 3.00 4.55 4.27 3.93 4.51 0.42", "O 83 (In2Zn) 3.03 4.77 4.67 4.27 4.93 0.27", "O 151 (In3Zn) 3.25 2.44 0.95 0.93 0.98 0.56", "O 104 (In2Zn) 3.30 -2.66 -3.71 -3.61 -3.81 0.71", "O 110 (In2Zn, was In2Zn2) 3.30 -3.09 4.44 4.10 4.66 0.72", "In 30 (5 O) 3.51 172 206 203 219 0.39", "O 130 (In2Ga) 3.53 4.89 4.94 4.59 5.20 0.30", "Zn 65 (4 O) 3.73 -12.9 20.5 21.0 20.8 0.67", "O 115 (In2Zn, was In3Zn) 3.81 -3.45 3.40 3.27 3.76 0.94", "Ga 46 (4 O) 3.83 21.1 20.3 20.1 20.8 0.51", "Zn 56 (4 O) 3.96 17.2 17.6 17.9 17.8 0.70", "Ga 39 (5 O, was 6 O) 4.00 8.1 -7.2 -7.2 -7.3 0.91"]}, "run_times": ["r²SCAN ground state, with core levels and field gradients, in VASP, 2 runs (171 atoms): 657 to 845 s each on 16 vCPUs (AMD EPYC).", "LAK ground state, with core levels and field gradients, in VASP (171 atoms): 1,021 s on 16 vCPUs (AMD EPYC).", "HSE06 ground state, with core levels and field gradients, in VASP (171 atoms): 4,175 s on 16 vCPUs (AMD EPYC)."]}